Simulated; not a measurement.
{"formula": "La2Si2O7", "space_group": "P-1", "property": "electric field gradients and quadrupole couplings", "method": {"name": "r²SCAN", "program": "dft", "known_error": "In our tests on 74 crystals, 83 quadrupole couplings of various elements lay typically 10% from the measured ones, and within 25% four times in five, though small ones can be far off."}, "notes": ["The gradients are for atoms at rest. Vzz is the tensor's principal value of largest size. A coupling is the size of eQVzz/h, for the isotope's tabulated quadrupole moment Q (Stone, IAEA, INDC(NDS)-0833, 2021). A site's number counts its element's sites in the structure's order.", "The remaining notes are on the crystal's structure and ground state.", "The gap in r²SCAN is typically 20 to 30% too narrow, by our tests."], "caution": "Some of these results are doubtful; see the notes after them.", "values": {"sites": {"La1": {"Vzz_1e21_V_per_m2": 8.65, "asymmetry": 0.41, "Vzz_axis": "at 82° to its shortest bond (to O)", "isotope": "139La", "quadrupole_coupling_size_MHz": 43.1, "highest_NQR_line_MHz": 9.07}, "La2": {"Vzz_1e21_V_per_m2": -20.3, "asymmetry": 0.83, "Vzz_axis": "at 34° to its shortest bond (to O)", "isotope": "139La", "quadrupole_coupling_size_MHz": 101, "highest_NQR_line_MHz": 20.1}, "La3": {"Vzz_1e21_V_per_m2": -16.7, "asymmetry": 0.52, "Vzz_axis": "at 51° to its shortest bond (to O)", "isotope": "139La", "quadrupole_coupling_size_MHz": 83.3, "highest_NQR_line_MHz": 17.3}, "La4": {"Vzz_1e21_V_per_m2": -20.1, "asymmetry": 0.48, "Vzz_axis": "at 34° to its shortest bond (to O)", "isotope": "139La", "quadrupole_coupling_size_MHz": 100, "highest_NQR_line_MHz": 21.0}, "Si1": {"Vzz_1e21_V_per_m2": -2.51, "asymmetry": 0.87}, "Si2": {"Vzz_1e21_V_per_m2": 2.14, "asymmetry": 0.87}, "Si3": {"Vzz_1e21_V_per_m2": 2.97, "asymmetry": 0.69}, "Si4": {"Vzz_1e21_V_per_m2": 2.72, "asymmetry": 0.73}, "O1": {"Vzz_1e21_V_per_m2": 3.31, "asymmetry": 0.45, "isotope": "17O", "quadrupole_coupling_size_MHz": 2.05, "highest_NQR_line_MHz": 0.594}, "O2": {"Vzz_1e21_V_per_m2": 3.86, "asymmetry": 0.32, "isotope": "17O", "quadrupole_coupling_size_MHz": 2.39, "highest_NQR_line_MHz": 0.704}, "O3": {"Vzz_1e21_V_per_m2": 3.48, "asymmetry": 0.26, "isotope": "17O", "quadrupole_coupling_size_MHz": 2.16, "highest_NQR_line_MHz": 0.638}, "O4": {"Vzz_1e21_V_per_m2": 4.07, "asymmetry": 0.44, "isotope": "17O", "quadrupole_coupling_size_MHz": 2.52, "highest_NQR_line_MHz": 0.73}, "O5": {"Vzz_1e21_V_per_m2": 6.98, "asymmetry": 0.61, "isotope": "17O", "quadrupole_coupling_size_MHz": 4.32, "highest_NQR_line_MHz": 1.22}, "O6": {"Vzz_1e21_V_per_m2": 3.33, "asymmetry": 0.14, "isotope": "17O", "quadrupole_coupling_size_MHz": 2.06, "highest_NQR_line_MHz": 0.616}, "O7": {"Vzz_1e21_V_per_m2": 2.91, "asymmetry": 0.21, "isotope": "17O", "quadrupole_coupling_size_MHz": 1.8, "highest_NQR_line_MHz": 0.536}, "O8": {"Vzz_1e21_V_per_m2": 6.63, "asymmetry": 0.72, "isotope": "17O", "quadrupole_coupling_size_MHz": 4.11, "highest_NQR_line_MHz": 1.14}, "O9": {"Vzz_1e21_V_per_m2": 4.63, "asymmetry": 0.68, "isotope": "17O", "quadrupole_coupling_size_MHz": 2.87, "highest_NQR_line_MHz": 0.799}, "O10": {"Vzz_1e21_V_per_m2": 3.75, "asymmetry": 0.44, "isotope": "17O", "quadrupole_coupling_size_MHz": 2.32, "highest_NQR_line_MHz": 0.673}, "O11": {"Vzz_1e21_V_per_m2": 3.4, "asymmetry": 0.17, "isotope": "17O", "quadrupole_coupling_size_MHz": 2.1, "highest_NQR_line_MHz": 0.627}, "O12": {"Vzz_1e21_V_per_m2": 4.28, "asymmetry": 0.61, "isotope": "17O", "quadrupole_coupling_size_MHz": 2.65, "highest_NQR_line_MHz": 0.747}, "O13": {"Vzz_1e21_V_per_m2": 3.03, "asymmetry": 0.79, "isotope": "17O", "quadrupole_coupling_size_MHz": 1.87, "highest_NQR_line_MHz": 0.513}, "O14": {"Vzz_1e21_V_per_m2": 2.75, "asymmetry": 0.74, "isotope": "17O", "quadrupole_coupling_size_MHz": 1.7, "highest_NQR_line_MHz": 0.47}}}, "structure": {"cell": {"a": 6.821, "b": 6.875, "c": 12.517, "alpha": 82.84, "beta": 88.3, "gamma": 88.88}, "sites": [["La", "2i", 0.0809, 0.3337, 0.1558], ["La", "2i", 0.2377, 0.7152, 0.3518], ["La", "2i", 0.3226, 0.2631, 0.8615], ["La", "2i", 0.3693, 0.8672, 0.6394], ["Si", "2i", 0.1625, 0.8141, 0.0885], ["Si", "2i", 0.1634, 0.1942, 0.4118], ["Si", "2i", 0.2268, 0.3956, 0.6068], ["Si", "2i", 0.4301, 0.7844, 0.8962], ["O", "2i", 0.0037, 0.3266, 0.9517], ["O", "2i", 0.0183, 0.8663, 0.6546], ["O", "2i", 0.0608, 0.9815, 0.15], ["O", "2i", 0.0766, 0.4155, 0.7086], ["O", "2i", 0.0926, 0.2833, 0.5242], ["O", "2i", 0.2937, 0.6384, 0.8385], ["O", "2i", 0.2974, 0.3521, 0.3363], ["O", "2i", 0.2995, 0.9035, 0.9827], ["O", "2i", 0.3035, 0.5971, 0.5423], ["O", "2i", 0.3086, 0.6699, 0.1656], ["O", "2i", 0.3072, 0.0053, 0.447], ["O", "2i", 0.3804, 0.3151, 0.045], ["O", "2i", 0.4026, 0.2505, 0.6531], ["O", "2i", 0.4885, 0.9622, 0.804]], "relaxed_in": "r²SCAN", "starting_structure": "a measured one from the Crystallography Open Database"}, "ground_state": {"method": "r²SCAN", "program": "dft", "energy_above_hull_meV_per_atom": 0, "magnetic_order": "none"}, "notes_on_the_results": {"notes": ["Where the asymmetry is near 1, Vzz's sign and axis say little."]}, "run_times": {"this_property": ["r²SCAN single point with electric field gradients (44 atoms, 72 k-points): 30 s on 16 vCPUs (AMD EPYC)."]}}